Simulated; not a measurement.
{"material": "monolayer PtS₂ on Os(10-10)", "family": "contacts to monolayer semiconductors", "design": {"channel": "PtS2", "contact": "Os", "face": "(10-10)"}, "system": "monolayer PtS₂ on Os(10-10)", "channel": "PtS₂", "contact": "Os", "contact_structure": "hcp", "contact_face": "(10-10)", "method": "One unstrained sheet on a slab of the contact, relaxed in r²SCAN+rVV10 by our DFT code, with 0.1 eV of Gaussian smearing, from a structure that the learned potential PET-MAD had chosen and relaxed. The free sheet's HSE06 band edges, with spin–orbit shifts from r²SCAN in VASP, are placed by the electrostatic potential at the sheet's innermost atoms. The values are the cells' weighted mean.", "check_against_measurements": {"summary": "Against published spectra of 18 monolayers on clean conductors (such as those of Bruix et al.), hole barriers were 0.20 eV off (root mean square, and 0.64 at worst), and the change from one channel to another 0.13 eV off, while three monolayer transistors' electron barriers (Xing et al. and Liu et al.) were 0.16 to 0.63 eV under the calculated ones. The change from one contact to another is much less sure: in those spectra it was 0.23 eV off, no better than predicting no change (0.20), and in devices, mostly of thicker flakes that were calculated as one sheet, it was 0.34 eV off against 0.42, a gain that rests on one laboratory's series, with only 5 of 14 large calculated changes measured at half their size or more. One more measured contact gave no result, as its relaxation didn't settle. A later comparison, with one spectrum each of MoSSe, WSSe, PtTe₂, phosphorene, arsenene and PbI₂ (such as that of Sakano et al.), was worse: their hole barriers were 0.38 eV off (0.73 for phosphorene), and a change of channel 0.41 eV, against 0.73 for predicting none. Beyond those, only the dichalcogenides of Mo and W, PtSe₂, InSe and GaSe were compared. The other properties, the metallic compounds and most of the other contacts weren't.", "properties": {"electron barrier": {"bar": "missed, with an error of 0.23 eV in a change of contact in spectra, against 0.20 for predicting no change, though it met the bar in devices and, over all the spectra, for a change of channel", "least_change_taken_as_resolved": "0.45 eV"}, "hole barrier": {"bar": "missed, with an error of 0.23 eV in a change of contact in spectra, against 0.20 for predicting no change, though it met the bar in devices and, over all the spectra, for a change of channel", "least_change_taken_as_resolved": "0.45 eV"}}, "failed": {"a barrier's change between two contacts, against spectra": "an error in a change of 0.23 eV, against a bar of 0.40 and 0.20 for predicting no change, though it beat that against devices"}}, "limits": "This is an ideal, clean and static contact to an undoped sheet, unlike a metal that is evaporated straight onto one. The free sheet's edges are moved rigidly, which leaves out the contact's screening of the gap and the mixing of their states. Barriers read from transistors can be far lower. Only pure Fe, Co and Ni have spin, and no charge density wave is looked for, though a contact's free top layer can relax into one. The sheet can shift one thin slab's work function by up to about 0.3 eV.", "caution": "Some of these results are doubtful; see the notes after them.", "definitions": "The electron barrier is the sheet's conduction edge less the Fermi level, and the hole barrier the Fermi level less its valence edge. The spacing is between the two facing planes of atoms. The work of separation parts the two without letting either relax.", "free_sheet": {"structure": "1T", "lattice_A": [3.523, 3.523], "ionisation_energy_eV": 6.964, "electron_affinity_eV": 4.313}, "values": {"electron_barrier_eV": 1.437, "hole_barrier_eV": 1.213, "work_function_of_slab_underside_eV": 5.16, "vacuum_level_change_on_adding_sheet_eV": 0.359, "rigid_work_of_separation_J_per_m2": 2.888, "spacing_between_outer_planes_A": 1.822}, "cells": [{"contact_thickness": "8 planes", "contact_strains": [0.0153, -0.0001], "area_A2": 107.5, "weight": 0.5, "values": {"electron_barrier_eV": 1.428, "hole_barrier_eV": 1.222, "work_function_of_slab_underside_eV": 5.165, "vacuum_level_change_on_adding_sheet_eV": 0.352, "rigid_work_of_separation_J_per_m2": 2.877, "spacing_between_outer_planes_A": 1.829}, "largest_force_eV_per_A": 0.038, "structure_from_learned_potential": {"cell_A": [[-7.047, 0.0, 0.0], [-1.762, -15.256, 0.0], [0.0, 0.0, 26.553]], "symbols": ["Pt", "S", "S", "Pt", "S", "S", "Pt", "S", "S", "Pt", "S", "S", "Pt", "S", "S", "Pt", "S", "S", "Pt", "S", "S", "Pt", "S", "S", "Pt", "S", "S", "Pt", "S", "S", "Os", "Os", "Os", "Os", "Os", "Os", "Os", "Os", "Os", "Os", "Os", "Os", "Os", "Os", "Os", "Os", "Os", "Os", "Os", "Os", "Os", "Os", "Os", "Os", "Os", "Os", "Os", "Os", "Os", "Os", "Os", "Os", "Os", "Os", "Os", "Os", "Os", "Os", "Os", "Os", "Os", "Os", "Os", "Os", "Os", "Os", "Os", "Os", "Os", "Os", "Os", "Os", "Os", "Os", "Os", "Os", "Os", "Os", "Os", "Os", "Os", "Os", "Os", "Os", "Os", "Os", "Os", "Os", "Os", "Os", "Os", "Os"], "positions_A": [[-7.791, -14.342, 17.659], [-7.515, -12.271, 18.829], [-6.091, -13.75, 16.098], [-4.387, -14.498, 17.406], [-4.222, -12.434, 18.583], [-2.1, -13.029, 16.155], [-5.85, -11.094, 17.554], [-6.126, -9.13, 19.553], [-3.983, -10.273, 16.24], [-7.862, -8.214, 18.19], [-8.077, -6.263, 19.54], [-6.006, -7.199, 17.008], [-2.355, -11.245, 17.72], [-2.555, -9.431, 19.337], [-0.638, -10.012, 16.789], [-4.342, -8.267, 18.305], [-4.307, -6.126, 19.437], [-2.66, -7.417, 16.903], [-6.103, -5.224, 18.261], [-6.072, -3.066, 19.194], [-4.202, -4.233, 16.407], [-2.614, -5.286, 18.023], [-2.597, -3.179, 19.102], [-0.742, -4.437, 16.86], [-4.37, -2.224, 17.752], [-4.394, -0.187, 18.989], [-2.581, -1.464, 16.321], [-0.824, -2.233, 17.813], [-0.898, -0.034, 18.826], [0.777, -1.14, 16.525], [-1.101, -10.089, 14.612], [-3.849, -13.586, 14.751], [-0.611, -5.054, 14.674], [-3.298, -8.435, 14.8], [-6.079, -11.865, 14.764], [0.001, -0.048, 14.618], [-2.763, -3.392, 14.666], [-5.571, -6.841, 14.741], [-4.948, -1.717, 14.68], [-8.499, -12.685, 13.946], [-2.448, -0.86, 13.947], [-7.948, -7.586, 13.908], [-3.639, -10.986, 13.964], [-6.349, -14.416, 13.926], [-7.355, -2.562, 13.875], [-3.047, -5.938, 13.9], [-5.756, -9.303, 13.896], [-5.199, -4.277, 13.976], [-7.144, -11.018, 12.383], [-2.838, -14.409, 12.383], [-6.557, -5.933, 12.383], [-2.251, -9.323, 12.383], [-4.991, -12.714, 12.383], [-5.97, -0.848, 12.383], [-1.664, -4.238, 12.383], [-4.404, -7.628, 12.383], [-3.817, -2.543, 12.383], [-7.438, -13.561, 11.615], [-1.37, -1.695, 11.615], [-6.851, -8.476, 11.615], [-2.545, -11.866, 11.615], [-3.523, 0.0, 11.615], [-6.264, -3.39, 11.615], [-1.957, -6.781, 11.615], [-4.698, -10.171, 11.615], [-4.11, -5.085, 11.615], [-6.068, -11.866, 9.993], [-1.762, -15.256, 9.993], [-5.481, -6.781, 9.993], [-1.174, -10.171, 9.993], [-3.915, -13.561, 9.993], [-4.893, -1.695, 9.993], [-0.587, -5.085, 9.993], [-3.328, -8.476, 9.993], [-2.74, -3.39, 9.993], [-6.362, -14.409, 9.209], [-7.34, -2.543, 9.209], [-5.774, -9.323, 9.209], [-8.515, -12.714, 9.209], [-2.447, -0.848, 9.209], [-5.187, -4.238, 9.209], [-7.927, -7.628, 9.209], [-3.621, -11.018, 9.209], [-3.034, -5.933, 9.209], [-4.991, -12.714, 7.654], [-5.97, -0.848, 7.654], [-4.404, -7.628, 7.654], [-7.144, -11.018, 7.654], [-2.838, -14.409, 7.654], [-3.817, -2.543, 7.654], [-6.557, -5.933, 7.654], [-2.251, -9.323, 7.654], [-1.664, -4.238, 7.654], [-3.523, 0.0, 7.0], [-6.264, -3.39, 7.0], [-4.698, -10.171, 7.0], [-7.438, -13.561, 7.0], [-1.37, -1.695, 7.0], [-4.11, -5.085, 7.0], [-6.851, -8.476, 7.0], [-2.545, -11.866, 7.0], [-1.957, -6.781, 7.0]]}, "structure_after_dft": {"cell_A": [[-7.047, 0.0, 0.0], [-1.762, -15.256, 0.0], [0.0, 0.0, 26.553]], "symbols": ["Pt", "S", "S", "Pt", "S", "S", "Pt", "S", "S", "Pt", "S", "S", "Pt", "S", "S", "Pt", "S", "S", "Pt", "S", "S", "Pt", "S", "S", "Pt", "S", "S", "Pt", "S", "S", "Os", "Os", "Os", "Os", "Os", "Os", "Os", "Os", "Os", "Os", "Os", "Os", "Os", "Os", "Os", "Os", "Os", "Os", "Os", "Os", "Os", "Os", "Os", "Os", "Os", "Os", "Os", "Os", "Os", "Os", "Os", "Os", "Os", "Os", "Os", "Os", "Os", "Os", "Os", "Os", "Os", "Os", "Os", "Os", "Os", "Os", "Os", "Os", "Os", "Os", "Os", "Os", "Os", "Os", "Os", "Os", "Os", "Os", "Os", "Os", "Os", "Os", "Os", "Os", "Os", "Os", "Os", "Os", "Os", "Os", "Os", "Os"], "positions_A": [[-7.848, -14.278, 17.664], [-7.596, -12.243, 18.843], [-6.137, -13.687, 16.131], [-4.447, -14.413, 17.446], [-4.303, -12.355, 18.638], [-2.157, -13.005, 16.18], [-5.93, -11.007, 17.603], [-6.169, -9.208, 19.422], [-4.048, -10.28, 16.163], [-7.919, -8.165, 18.121], [-8.053, -6.147, 19.426], [-6.054, -7.118, 16.952], [-2.436, -11.2, 17.737], [-2.619, -9.361, 19.307], [-0.735, -9.999, 16.773], [-4.413, -8.192, 18.3], [-4.364, -6.068, 19.379], [-2.726, -7.363, 16.862], [-6.169, -5.141, 18.194], [-6.142, -2.988, 19.16], [-4.242, -4.134, 16.391], [-2.668, -5.204, 17.973], [-2.704, -3.096, 19.056], [-0.834, -4.337, 16.8], [-4.418, -2.124, 17.734], [-4.399, -0.095, 19.005], [-2.632, -1.3, 16.341], [-0.886, -2.135, 17.795], [-0.933, 0.029, 18.848], [0.741, -1.081, 16.519], [-1.103, -10.077, 14.597], [-3.847, -13.58, 14.756], [-0.61, -5.051, 14.655], [-3.315, -8.45, 14.77], [-6.063, -11.838, 14.767], [0.006, -0.054, 14.588], [-2.766, -3.416, 14.643], [-5.56, -6.834, 14.708], [-4.94, -1.702, 14.659], [-8.5, -12.681, 13.961], [-2.436, -0.865, 13.972], [-7.961, -7.58, 13.904], [-3.636, -10.996, 13.948], [-6.343, -14.397, 13.938], [-7.358, -2.565, 13.895], [-3.053, -5.951, 13.902], [-5.762, -9.3, 13.892], [-5.209, -4.268, 13.994], [-7.144, -11.018, 12.389], [-2.838, -14.409, 12.389], [-6.557, -5.933, 12.389], [-2.251, -9.323, 12.389], [-4.991, -12.714, 12.389], [-5.97, -0.848, 12.389], [-1.664, -4.238, 12.389], [-4.404, -7.628, 12.389], [-3.817, -2.543, 12.389], [-7.438, -13.561, 11.627], [-1.37, -1.695, 11.627], [-6.851, -8.476, 11.627], [-2.545, -11.866, 11.627], [-3.523, 0.0, 11.627], [-6.264, -3.39, 11.627], [-1.957, -6.781, 11.627], [-4.698, -10.171, 11.627], [-4.11, -5.085, 11.627], [-6.068, -11.866, 9.996], [-1.762, -15.256, 9.996], [-5.481, -6.781, 9.996], [-1.174, -10.171, 9.996], [-3.915, -13.561, 9.996], [-4.893, -1.695, 9.996], [-0.587, -5.085, 9.996], [-3.328, -8.476, 9.996], [-2.74, -3.39, 9.996], [-6.362, -14.409, 9.225], [-7.34, -2.543, 9.225], [-5.774, -9.323, 9.225], [-8.515, -12.714, 9.225], [-2.447, -0.848, 9.225], [-5.187, -4.238, 9.225], [-7.927, -7.628, 9.225], [-3.621, -11.018, 9.225], [-3.034, -5.933, 9.225], [-4.991, -12.714, 7.656], [-5.97, -0.848, 7.656], [-4.404, -7.628, 7.656], [-7.144, -11.018, 7.656], [-2.838, -14.409, 7.656], [-3.817, -2.543, 7.656], [-6.557, -5.933, 7.656], [-2.251, -9.323, 7.656], [-1.664, -4.238, 7.656], [-3.523, 0.0, 7.019], [-6.264, -3.39, 7.019], [-4.698, -10.171, 7.019], [-7.438, -13.561, 7.019], [-1.37, -1.695, 7.019], [-4.11, -5.085, 7.019], [-6.851, -8.476, 7.019], [-2.545, -11.866, 7.019], [-1.957, -6.781, 7.019]]}}, {"contact_thickness": "10 planes", "contact_strains": [0.0153, -0.0001], "area_A2": 107.5, "weight": 0.5, "values": {"electron_barrier_eV": 1.447, "hole_barrier_eV": 1.204, "work_function_of_slab_underside_eV": 5.155, "vacuum_level_change_on_adding_sheet_eV": 0.366, "rigid_work_of_separation_J_per_m2": 2.899, "spacing_between_outer_planes_A": 1.815}, "largest_force_eV_per_A": 0.012, "structure_from_learned_potential": {"cell_A": [[-7.047, 0.0, 0.0], [-1.762, -15.256, 0.0], [0.0, 0.0, 28.925]], "symbols": ["Pt", "S", "S", "Pt", "S", "S", "Pt", "S", "S", "Pt", "S", "S", "Pt", "S", "S", "Pt", "S", "S", "Pt", "S", "S", "Pt", "S", "S", "Pt", "S", "S", "Pt", "S", "S", "Os", "Os", "Os", "Os", "Os", "Os", "Os", "Os", "Os", "Os", "Os", "Os", "Os", "Os", "Os", "Os", "Os", "Os", "Os", "Os", "Os", "Os", "Os", "Os", "Os", "Os", "Os", "Os", "Os", "Os", "Os", "Os", "Os", "Os", "Os", "Os", "Os", "Os", "Os", "Os", "Os", "Os", "Os", "Os", "Os", "Os", "Os", "Os", "Os", "Os", "Os", "Os", "Os", "Os", "Os", "Os", "Os", "Os", "Os", "Os", "Os", "Os", "Os", "Os", "Os", "Os", "Os", "Os", "Os", "Os", "Os", "Os", "Os", "Os", "Os", "Os", "Os", "Os", "Os", "Os", "Os", "Os", "Os", "Os", "Os", "Os", "Os", "Os", "Os", "Os"], "positions_A": [[-13.589, -12.803, 19.775], [-13.423, -10.738, 20.952], [-11.3, -11.332, 18.523], [-9.946, -12.647, 20.028], [-9.671, -10.575, 21.198], [-8.245, -12.054, 18.466], [-11.557, -9.55, 20.089], [-11.756, -7.736, 21.707], [-9.839, -8.316, 19.16], [-13.543, -6.571, 20.676], [-13.508, -4.431, 21.807], [-11.86, -5.722, 19.273], [-8.005, -9.399, 19.925], [-8.281, -7.431, 21.925], [-6.138, -8.576, 18.61], [-10.016, -6.519, 20.561], [-10.232, -4.568, 21.912], [-8.161, -5.503, 19.378], [-11.815, -3.59, 20.392], [-11.798, -1.483, 21.47], [-9.942, -2.742, 19.23], [-8.257, -3.528, 20.632], [-8.226, -1.372, 21.564], [-6.355, -2.538, 18.777], [-10.024, -0.538, 20.182], [-10.099, 1.661, 21.195], [-8.423, 0.554, 18.895], [-6.523, -0.528, 20.122], [-6.55, 1.509, 21.359], [-4.735, 0.233, 18.691], [-1.185, -10.17, 17.133], [-3.914, -13.609, 16.988], [-0.679, -5.146, 17.111], [-3.254, -8.393, 16.981], [-6.002, -11.89, 17.12], [-0.055, -0.022, 17.049], [-2.765, -3.359, 17.044], [-5.451, -6.739, 17.169], [-4.918, -1.697, 17.036], [-8.502, -12.721, 16.294], [-2.463, -0.867, 16.243], [-7.909, -7.607, 16.264], [-3.606, -10.989, 16.314], [-6.363, -14.421, 16.317], [-7.353, -2.582, 16.346], [-3.055, -5.89, 16.276], [-5.792, -9.29, 16.333], [-5.202, -4.243, 16.268], [-7.144, -11.018, 14.753], [-2.838, -14.409, 14.753], [-6.557, -5.933, 14.753], [-2.251, -9.323, 14.753], [-4.991, -12.714, 14.753], [-5.97, -0.848, 14.753], [-1.664, -4.238, 14.753], [-4.404, -7.628, 14.753], [-3.817, -2.543, 14.753], [-7.438, -13.561, 13.976], [-1.37, -1.695, 13.976], [-6.851, -8.476, 13.976], [-2.545, -11.866, 13.976], [-3.523, 0.0, 13.976], [-6.264, -3.39, 13.976], [-1.957, -6.781, 13.976], [-4.698, -10.171, 13.976], [-4.11, -5.085, 13.976], [-6.068, -11.866, 12.376], [-1.762, -15.256, 12.376], [-5.481, -6.781, 12.376], [-1.174, -10.171, 12.376], [-3.915, -13.561, 12.376], [-4.893, -1.695, 12.376], [-0.587, -5.085, 12.376], [-3.328, -8.476, 12.376], [-2.74, -3.39, 12.376], [-6.362, -14.409, 11.599], [-7.34, -2.543, 11.599], [-5.774, -9.323, 11.599], [-8.515, -12.714, 11.599], [-2.447, -0.848, 11.599], [-5.187, -4.238, 11.599], [-7.927, -7.628, 11.599], [-3.621, -11.018, 11.599], [-3.034, -5.933, 11.599], [-4.991, -12.714, 9.997], [-5.97, -0.848, 9.997], [-4.404, -7.628, 9.997], [-7.144, -11.018, 9.997], [-2.838, -14.409, 9.997], [-3.817, -2.543, 9.997], [-6.557, -5.933, 9.997], [-2.251, -9.323, 9.997], [-1.664, -4.238, 9.997], [-3.523, 0.0, 9.212], [-6.264, -3.39, 9.212], [-4.698, -10.171, 9.212], [-7.438, -13.561, 9.212], [-1.37, -1.695, 9.212], [-4.11, -5.085, 9.212], [-6.851, -8.476, 9.212], [-2.545, -11.866, 9.212], [-1.957, -6.781, 9.212], [-3.915, -13.561, 7.654], [-4.893, -1.695, 7.654], [-3.328, -8.476, 7.654], [-6.068, -11.866, 7.654], [-1.762, -15.256, 7.654], [-2.74, -3.39, 7.654], [-5.481, -6.781, 7.654], [-1.174, -10.171, 7.654], [-0.587, -5.085, 7.654], [-2.447, -0.848, 7.0], [-5.187, -4.238, 7.0], [-3.621, -11.018, 7.0], [-6.362, -14.409, 7.0], [-7.34, -2.543, 7.0], [-3.034, -5.933, 7.0], [-5.774, -9.323, 7.0], [-8.515, -12.714, 7.0], [-7.927, -7.628, 7.0]]}, "structure_after_dft": {"cell_A": [[-7.047, 0.0, 0.0], [-1.762, -15.256, 0.0], [0.0, 0.0, 28.925]], "symbols": ["Pt", "S", "S", "Pt", "S", "S", "Pt", "S", "S", "Pt", "S", "S", "Pt", "S", "S", "Pt", "S", "S", "Pt", "S", "S", "Pt", "S", "S", "Pt", "S", "S", "Pt", "S", "S", "Os", "Os", "Os", "Os", "Os", "Os", "Os", "Os", "Os", "Os", "Os", "Os", "Os", "Os", "Os", "Os", "Os", "Os", "Os", "Os", "Os", "Os", "Os", "Os", "Os", "Os", "Os", "Os", "Os", "Os", "Os", "Os", "Os", "Os", "Os", "Os", "Os", "Os", "Os", "Os", "Os", "Os", "Os", "Os", "Os", "Os", "Os", "Os", "Os", "Os", "Os", "Os", "Os", "Os", "Os", "Os", "Os", "Os", "Os", "Os", "Os", "Os", "Os", "Os", "Os", "Os", "Os", "Os", "Os", "Os", "Os", "Os", "Os", "Os", "Os", "Os", "Os", "Os", "Os", "Os", "Os", "Os", "Os", "Os", "Os", "Os", "Os", "Os", "Os", "Os"], "positions_A": [[-13.676, -12.76, 19.791], [-13.525, -10.714, 20.981], [-11.371, -11.314, 18.527], [-10.039, -12.623, 19.997], [-9.776, -10.604, 21.2], [-8.316, -12.011, 18.487], [-11.663, -9.538, 20.095], [-11.847, -7.708, 21.676], [-9.955, -8.336, 19.139], [-13.641, -6.543, 20.663], [-13.586, -4.42, 21.742], [-11.948, -5.71, 19.232], [-8.108, -9.352, 19.98], [-8.351, -7.538, 21.801], [-6.231, -8.611, 18.51], [-10.098, -6.509, 20.494], [-10.246, -4.486, 21.793], [-8.227, -5.465, 19.316], [-11.896, -3.552, 20.329], [-11.937, -1.447, 21.42], [-10.048, -2.689, 19.172], [-8.349, -3.494, 20.575], [-8.319, -1.337, 21.528], [-6.411, -2.479, 18.72], [-10.116, -0.491, 20.156], [-10.159, 1.686, 21.188], [-8.482, 0.542, 18.864], [-6.605, -0.477, 20.093], [-6.595, 1.557, 21.35], [-4.816, 0.326, 18.682], [-1.163, -10.148, 17.133], [-3.903, -13.603, 16.967], [-0.664, -5.139, 17.079], [-3.256, -8.381, 16.96], [-6.01, -11.891, 17.112], [-0.04, -0.007, 17.017], [-2.773, -3.36, 17.021], [-5.474, -6.762, 17.138], [-4.911, -1.698, 17.018], [-8.495, -12.703, 16.293], [-2.46, -0.871, 16.252], [-7.914, -7.606, 16.255], [-3.607, -10.987, 16.319], [-6.346, -14.422, 16.317], [-7.36, -2.58, 16.364], [-3.067, -5.885, 16.27], [-5.787, -9.304, 16.302], [-5.207, -4.255, 16.261], [-7.144, -11.018, 14.748], [-2.838, -14.409, 14.748], [-6.557, -5.933, 14.748], [-2.251, -9.323, 14.748], [-4.991, -12.714, 14.748], [-5.97, -0.848, 14.748], [-1.664, -4.238, 14.748], [-4.404, -7.628, 14.748], [-3.817, -2.543, 14.748], [-7.438, -13.561, 13.981], [-1.37, -1.695, 13.981], [-6.851, -8.476, 13.981], [-2.545, -11.866, 13.981], [-3.523, 0.0, 13.981], [-6.264, -3.39, 13.981], [-1.957, -6.781, 13.981], [-4.698, -10.171, 13.981], [-4.11, -5.085, 13.981], [-6.068, -11.866, 12.387], [-1.762, -15.256, 12.387], [-5.481, -6.781, 12.387], [-1.174, -10.171, 12.387], [-3.915, -13.561, 12.387], [-4.893, -1.695, 12.387], [-0.587, -5.085, 12.387], [-3.328, -8.476, 12.387], [-2.74, -3.39, 12.387], [-6.362, -14.409, 11.607], [-7.34, -2.543, 11.607], [-5.774, -9.323, 11.607], [-8.515, -12.714, 11.607], [-2.447, -0.848, 11.607], [-5.187, -4.238, 11.607], [-7.927, -7.628, 11.607], [-3.621, -11.018, 11.607], [-3.034, -5.933, 11.607], [-4.991, -12.714, 10.019], [-5.97, -0.848, 10.019], [-4.404, -7.628, 10.019], [-7.144, -11.018, 10.019], [-2.838, -14.409, 10.019], [-3.817, -2.543, 10.019], [-6.557, -5.933, 10.019], [-2.251, -9.323, 10.019], [-1.664, -4.238, 10.019], [-3.523, 0.0, 9.245], [-6.264, -3.39, 9.245], [-4.698, -10.171, 9.245], [-7.438, -13.561, 9.245], [-1.37, -1.695, 9.245], [-4.11, -5.085, 9.245], [-6.851, -8.476, 9.245], [-2.545, -11.866, 9.245], [-1.957, -6.781, 9.245], [-3.915, -13.561, 7.671], [-4.893, -1.695, 7.671], [-3.328, -8.476, 7.671], [-6.068, -11.866, 7.671], [-1.762, -15.256, 7.671], [-2.74, -3.39, 7.671], [-5.481, -6.781, 7.671], [-1.174, -10.171, 7.671], [-0.587, -5.085, 7.671], [-2.447, -0.848, 7.025], [-5.187, -4.238, 7.025], [-3.621, -11.018, 7.025], [-6.362, -14.409, 7.025], [-7.34, -2.543, 7.025], [-3.034, -5.933, 7.025], [-5.774, -9.323, 7.025], [-8.515, -12.714, 7.025], [-7.927, -7.628, 7.025]]}}], "notes_on_the_results": {"notes": ["in the first cell, the atoms of the sheet's lowest plane lie from 1.45 to 2.27 Å over the contact's top plane, and the barriers are means over places that differ by up to 0.64 eV", "in the second cell, the atoms of the sheet's lowest plane lie from 1.44 to 2.27 Å over the contact's top plane, and the barriers are means over places that differ by up to 0.64 eV", "a bond in the sheet has changed by over 10%, so the barriers only say where the free sheet's edges would lie"]}, "run_times": ["starting structure from the learned potential PET-MAD, 2 runs (102 to 120 atoms): 137 to 180 s each on 16 vCPUs (AMD EPYC, Intel Xeon).", "r²SCAN+rVV10 relaxation in our DFT code, 2 runs (102 to 120 atoms): 723 to 1,991 s each on 60 vCPUs (AMD EPYC, Intel Xeon).", "r²SCAN+rVV10 single point in our DFT code, 2 runs (102 to 120 atoms): 196 to 271 s each on 60 vCPUs (Intel Xeon).", "r²SCAN+rVV10 single points on the whole and its two parts in our DFT code, 2 runs (102 to 120 atoms): 195 to 518 s each on 60 vCPUs (AMD EPYC)."]}